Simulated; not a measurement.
{"formula": "SrRhPdSn2", "space_group": "I-4m2", "property": "relaxed structure and formation energy", "method": {"name": "r²SCAN", "program": "dft", "known_error": "On alloys and other crystals with few anions or none in our tests, it missed measured formation enthalpies by 0.05 eV per atom and volumes by 1.5% on average. Its competing phases and elements may have used any of our builds. Put on one zero, their energies agreed within 0.13 meV per atom in nine of ten, but about one magnetic run in fifty ended in another state."}, "notes": ["A learned potential took the relaxation's first steps, and DFT finished it. No distortion of lower symmetry was looked for, except any that an order of spins or orbitals brings, so the crystal may be unstable against one.", "The values with spin–orbit coupling rest on a further run, with no atom moved. All the others leave it out.", "The hull is built from a list of measured and predicted phases of these elements, in the same method. Most of those were relaxed by a learned potential and then loosely by DFT, which in a few left the potential's cell as it was.", "In our tests the cohesive energies of 22 transition metals missed by 0.4 eV per atom on average, and a compound carries its elements' errors in proportion.", "The states at the Fermi level are averaged over about 0.1 eV.", "r²SCAN puts grey tin, the reference for Sn, about 0.1 eV per atom too far below white tin, the metal (against the real difference in Mehl et al., arXiv:2010.07168). So a metal's formation energy can be about 0.1 eV too high for each Sn atom, as our fit to measured intermetallics also finds, with a wide scatter. That changes its energy above the hull only where elemental Sn is a competing phase."], "structure": {"cell": {"a": 4.591, "c": 11.095}, "sites": [["Sr", "2a", 0, 0, 0], ["Rh", "2c", 0, 0.5, 0.25], ["Pd", "2d", 0, 0.5, 0.75], ["Sn", "4e", 0, 0, 0.365]], "relaxed_in": "r²SCAN", "before_relaxation": {"source": "a calculated one from the Alexandria database", "space_group": "I-4m2", "cell": {"a": 4.651, "c": 11.045}, "sites": [["Sr", "2a", 0, 0, 0], ["Rh", "2c", 0, 0.5, 0.25], ["Pd", "2d", 0, 0.5, 0.75], ["Sn", "4e", 0, 0, 0.3649]]}}, "values": {"formation_energy_eV_per_atom": -0.664, "energy_above_hull_meV_per_atom": 48, "cohesive_energy_eV_per_atom": 4.24, "band_gap_eV": 0.0, "states_at_fermi_level_per_eV_per_atom": 0.59, "unenhanced_sommerfeld_coefficient_mJ_per_K2_per_mol_of_atoms": 1.4, "density_g_per_cm3": 7.59, "volume_Å3_per_atom": 23.39, "magnetic_order": "none", "formation_energy_with_spin_orbit_eV_per_atom": -0.662, "band_gap_with_spin_orbit_eV": 0.0, "states_at_fermi_level_with_spin_orbit_per_eV_per_atom": 0.6, "dimensions_of_bonding": 3, "is_polar": false, "nearest_neighbours_Å": {"Pd–Sn": 2.63, "Rh–Sn": 2.63, "Sr–Sn": 3.58}, "neighbours": {"Sr": "8 Sn at 3.58 Å, 4 Rh at 3.60 Å and 4 Pd at 3.60 Å [2 more Sn at 4.05 Å]", "Rh": "4 Sn at 2.63 Å, 4 Pd at 3.25 Å and 4 Sr at 3.60 Å", "Pd": "4 Sn at 2.63 Å, 4 Rh at 3.25 Å and 4 Sr at 3.60 Å", "Sn": "2 Rh at 2.63 Å, 2 Pd at 2.63 Å, 1 Sn at 2.99 Å and 4 Sr at 3.58 Å [1 more Sr at 4.05 Å]"}, "lowest_mixture_of_other_formulas": [{"formula": "SrPd2Sn2", "space_group": "P2_1/m", "share_of_atoms": 0.5, "formation_energy_eV_per_atom": -0.747, "structure_is_from": "OQMD"}, {"formula": "SrRh2Sn2", "space_group": "P4/nmm", "share_of_atoms": 0.5, "formation_energy_eV_per_atom": -0.679, "structure_is_from": "OQMD"}], "energy_above_that_mixture_meV_per_atom": 48}, "notes_on_the_results": {"notes": ["The formation energy is relative to fcc Sr (ferromagnetic in r²SCAN, unlike the real metal; the moments lower that metal by about 8 meV per Sr atom), fcc Rh, fcc Pd (ferromagnetic in r²SCAN, unlike the real metal; the moments lower that metal by about 10 meV per Pd atom) and grey Sn.", "Another structure of this formula, one from OQMD in space group P4/nmm, lies 45 meV per atom below the crystal. That structure has a formation energy of −0.709 eV per atom and 22.8 Å³ per atom, and is listed with 10 atoms in its primitive cell. On its own mesh of k-points, that structure's gap is zero in r²SCAN.", "No lower state came from starting with parallel or opposed spins."]}, "run_times": {"relaxation_and_ground_state": ["The learned potential PET-MAD, first guess at the structure, which DFT may not use (5 atoms): 12 s on 4 vCPUs (AMD EPYC).", "r²SCAN single point, 8 runs: from 6 s (5 atoms, 256 k-points, light settings) to 34 s (10 atoms, 128 k-points, spin-polarised, light settings) on 4 vCPUs (Intel Xeon), summing to 2.3 min.", "r²SCAN single point (10 atoms, 128 k-points, spin-polarised, light settings): 19 s on 16 vCPUs (Intel Xeon).", "r²SCAN relaxation (5 atoms, 400 k-points, 6 steps): 36 s on 4 vCPUs (Intel Xeon).", "r²SCAN relaxation (5 atoms, 864 k-points, 5 steps): 14 s on 16 vCPUs (Intel Xeon).", "r²SCAN single point with band energies (5 atoms, 400 k-points, bands at 172 k-points): 46 s on 4 vCPUs (Intel Xeon).", "r²SCAN single point with density of states (5 atoms, 147 k-points, 1,176-point k-mesh for the density of states): 16 s on 4 vCPUs (Intel Xeon).", "r²SCAN+SOC single point with density of states (5 atoms, 147 k-points, 1,176-point k-mesh for the density of states): 26 s on 16 vCPUs (Intel Xeon).", "Together these used 32 vCPU-minutes."]}}